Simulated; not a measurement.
{"formula": "CaMg14CoO16", "space_group": "P4/mmm", "property": "band gap and magnetic moments under pressure", "method": {"name": "r²SCAN+U (U = 2.3 eV on Co), from cells of slightly less and more volume with the shape and atoms relaxed, at 0 K", "program": "dft", "known_error": "In our tests of r²SCAN on nine mostly stiff crystals without moments, the gap's dE/d ln V was on average 1.0 eV from the measured one and its dE/dP 7 meV per GPa, though a soft crystal's error per GPa can be many times that, and those tests say nothing of a magnet's slopes."}, "notes": ["The remaining notes are on the crystal's structure and ground state.", "In our tests on oxides, the gap in r²SCAN with a U missed measured ones by 0.5 eV on average, and was about as often too wide as too narrow.", "r²SCAN+U can choose the wrong magnetic order, or give one to a crystal that really has none."], "caution": "Some of these results are doubtful; see the notes after them.", "values": {"gap_slope_with_pressure_meV_per_GPa": -5.1, "gap_slope_with_log_volume_eV": 0.83, "least_direct_gap_slope_with_log_volume_eV": null, "log_moment_slope_with_log_volume": 0.03, "hydrostatic_bulk_modulus_GPa": 162}, "structure": {"cell": {"a": 8.498, "c": 4.273}, "sites": [["Ca", "1a", 0, 0, 0], ["Mg", "2f", 0, 0.5, 0], ["Mg", "4j", 0.2535, 0.2535, 0], ["Mg", "4m", 0.256, 0, 0.5], ["Mg", "4o", 0.2509, 0.5, 0.5], ["Co", "1c", 0.5, 0.5, 0], ["O", "1b", 0, 0, 0.5], ["O", "1d", 0.5, 0.5, 0.5], ["O", "2e", 0, 0.5, 0.5], ["O", "4k", 0.2505, 0.2505, 0.5], ["O", "4l", 0.2636, 0, 0], ["O", "4n", 0.2496, 0.5, 0]], "relaxed_in": "r²SCAN+U (U = 2.3 eV on Co)", "starting_structure": "a calculated one from the Materials Project"}, "ground_state": {"method": "r²SCAN+U", "program": "dft", "energy_above_hull_meV_per_atom": 37, "band_gap_eV": 3.56, "magnetic_order": "antiferromagnetic"}, "notes_on_the_results": {"notes": ["With 2% less and more volume (steps of 0.02 in ln V), and the shape and atoms relaxed, in the same magnetic order, the pressure changes by +3.38 and −3.11 GPa, which is a bulk modulus of 162 GPa. Each 1% of volume changes a by 0.33% and c by 0.34%.", "The r²SCAN+U gap changes by −17 meV when squeezed and by +16 meV when stretched, so dE/d ln V is 0.83 eV and dE/dP is −5.1 meV per GPa.", "The least direct gap is given no slope, since the cell folds the bands of a smaller one.", "The integral of the spin density's size, which is 0.09 μB per atom, changes by −0.06% when squeezed and by +0.05% when stretched, so d ln m/d ln V is 0.03.", "A slope of under 1 eV in the volume is within the method's error, so even its sign is unsure."]}, "run_times": {"this_property": ["r²SCAN+U relaxation in a fixed cell, 7 runs (64 atoms, 54 k-points, spin-polarised): from 41 s (1 step) to 4.0 min (4 steps) on 16 vCPUs (Intel Xeon), summing to 13 min.", "r²SCAN+U single point with band energies, 3 runs (64 atoms, 54 k-points, bands at 25 k-points, spin-polarised): 65 to 97 s each on 16 vCPUs (Intel Xeon), summing to 3.9 min.", "Together these used 4.5 vCPU-hours."]}}